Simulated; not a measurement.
{"formula": "In2O3", "space_group": "Ia-3", "property": "the elastic constants, and the bulk, shear and Young's moduli", "method": {"name": "small strains, starting from the crystal as relaxed in LAK", "program": "VASP 6.6.1", "run_in": "LAK", "as_run": ["VASP strained the relaxed crystal, in LAK."], "in_general": "The cell is strained slightly along each independent direction, its atoms are relaxed, and the elastic constants are read from the stresses, in the ground state's own method and magnetic order. The moduli are Hill's means for a dense polycrystal at 0 K. They say how a perfect crystal gives at first, and nothing of when it yields or breaks. Our DFT code, VASP or ABINIT gives the forces and stresses, and our own scripts fit the constants to them. Outside our DFT code they also relax the atoms, and they correct VASP's stress for its cutoff."}, "notes": ["VASP strained the relaxed crystal, in LAK."], "values": {"bulk_modulus_in_GPa": 163, "shear_modulus_in_GPa": 64, "Young's_modulus_in_GPa": 169}, "structure": {"cell": {"a": 10.249}, "sites": [["In", "8a", 0, 0, 0], ["In", "24d", 0.2825, 0, 0.25], ["O", "48e", 0.096, 0.1399, 0.6319]], "relaxed_in": "LAK", "starting_structure": "a measured one from the Crystallography Open Database"}, "notes_on_the_results": {"notes": ["Elastic constants in GPa (atoms relaxed under strains of about 1%): C₁₁ = 250, C₁₂ = 119, C₄₄ = 62.5.", "A polycrystal, by Hill's mean: bulk modulus 163 GPa, shear modulus 63.7 GPa, Young's modulus 169 GPa, Poisson's ratio 0.33."]}, "run_times": {"this_calculation": ["The learned potential PET-OMat, finite-difference Hessian to precondition DFT's relaxation, 3 runs (40 atoms): 8 to 12 s each on 4 vCPUs, summing to 32 s.", "VASP, LAK relaxation in a fixed cell for the elastic constants, 3 runs (40 atoms, 32 k-points): from 43 min (7 steps) to 2.0 h (10 steps) on 16 vCPUs, summing to 3.7 h.", "Together these used 60 vCPU-hours."]}}